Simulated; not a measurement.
{"formula": "Pb2ZrTiO6", "space_group": "R3m", "property": "point defect", "of": {"defect": "Mo on Ti's site"}, "method": {"name": "r²SCAN supercell at one k-point, searched from several starting structures in PBEsol, corrected for its size, and set against HSE06's band edges, with the energies of the states that are stable or nearly so from a larger supercell of 130 atoms", "program": "VASP 6.6.1, with our DFT code for the band edges and the permittivity, our DFT code for the search for higher spins, and pydefect 0.10.1 for the correction", "known_error": "Twenty-nine levels of Ti to Cu, nearly all in tetrahedral semiconductors, were 0.2 eV from measured ones on average, but both in gaps of over 3.5 eV were 0.8 too high; formation energies were 0.5 eV off for Schottky and Frenkel pairs, nearly all in halides, and a like calculation of neutral oxygen vacancies was 0.8 eV off; those tests had no larger supercell and no 4d or 5d guest."}, "notes": ["Charges from +2 to −4 were calculated, in a supercell of 60 atoms whose images lie 10.0 Å apart. There, at one mean-value k-point, away from Γ, VASP relaxed 43 defect structures with PBEsol, and then, with r²SCAN, the best at each charge that the defect held. A relaxation stops, often at its first step in the second functional, once it is predicted to gain under 4 meV more in the first or 8 meV in the second, and that gain is counted. One that runs out of steps may have up to 50 meV left. The size correction (after Kumagai and Oba) uses a static permittivity of 30 to 171 by axis.", "Where Mo has a partly filled d or f shell, its levels are less sure, since r²SCAN misplaces such a shell.", "The remaining notes are on the crystal's structure and ground state.", "In a wide-gap oxide of Ti, V, Nb, Ta, Mo or W, the gap in r²SCAN is typically 0 to 15% below the measured edge of absorption, by our tests."], "caution": "Some of these results are doubtful; see the notes after them.", "values": {"host_band_gap_eV": 3.88, "stable_charges": null, "transition_levels": [{"charges": "+2/+1", "above_valence_band_eV": 2.36, "below_conduction_band_eV": 1.53}, {"charges": "+1/0", "above_valence_band_eV": 2.63, "below_conduction_band_eV": 1.25}, {"charges": "0/-1", "above_valence_band_eV": 2.81, "below_conduction_band_eV": 1.07}], "formation_energy_with_fermi_level_at_valence_band_top_eV": {"+2": -4.05, "+1": -1.69, "0": 0.94, "-1": 3.75}, "formation_energy_with_fermi_level_in_mid_gap_eV": -0.17, "growth_for_these_energies": {"favours_the_defect": "most", "chemical_potentials_from_elements_at_0_K_eV": {"Mo": -1.89, "Ti": -5.23}, "in_equilibrium_with": ["the phases into which the crystal would decompose, in its place", "elemental Pb", "solid PbO from the Materials Project", "solid PbTiO₃ from the Materials Project", "solid Pb₂MoO₅ from the Materials Project"]}, "unpaired_electrons": {"+2": 0, "+1": 1, "0": 2, "-1": 3}, "capture_of_a_carrier": {"charge_before": 1, "captures": "hole", "zero_phonon_line_eV": 2.36, "relaxation_energy_eV": 0.9, "mean_phonon_energy_meV": 78, "huang_rhys_factor": null, "classical_barrier_to_nonradiative_capture_eV": null, "emission_peak_if_radiative_eV": 1.46, "emission_width_at_300_K_eV": 0.65}}, "structure": {"cell": {"a": 5.735, "c": 14.245}, "sites": [["Pb", "3a", 0, 0, 0], ["Pb", "3a", 0, 0, 0.4975], ["Zr", "3a", 0, 0, 0.7296], ["Ti", "3a", 0, 0, 0.2297], ["O", "9b", 0.1667, 0.8333, 0.2936], ["O", "9b", 0.1768, 0.8232, 0.7987]], "relaxed_in": "r²SCAN", "starting_structure": "a calculated one from the Materials Project"}, "ground_state": {"method": "r²SCAN", "program": "our DFT code", "energy_above_hull_meV_per_atom": 31, "magnetic_order": "none"}, "notes_on_the_results": {"notes": ["Aligned by the mean electrostatic potential, HSE06's valence-band top lies 0.43 eV below r²SCAN's, and its conduction-band bottom 0.46 eV above r²SCAN's, whose gap is 2.99 eV with the supercell's settings. These values leave out spin–orbit coupling, which narrows the ground state's gap by 0.04 eV. Unless it is said below, a deep level stays put while those edges move, so its depth changes by that edge's shift.", "With r²SCAN, VASP also relaxed the states that are stable or nearly so in a larger supercell, of 130 atoms whose images lie 12.8 Å apart, and corrected them likewise. That changed their energies by +0.01 eV at +2, +0.02 eV at +1, 0.00 eV at 0 and −0.07 eV at −1. The results include those changes, while the structures, the relaxation that follows a capture and any other state's energy are the first cell's. Counting from the valence-band top, the first cell alone gave (+2/+1) at 2.35 eV; (+1/0) at 2.65 eV; (0/−1) at 2.89 eV.", "At a charge of +2, it has 6 O at 1.84 to 2.02 Å, where Ti had 6 O at 1.89 to 2.09 Å. At a charge of +1, with one unpaired electron and 80% of the atoms' spin on one Mo, it has 6 O at 1.81 to 2.06 Å, where Ti had 6 O at 1.89 to 2.09 Å. At a charge of 0, with two unpaired electrons and 86% of the atoms' spin on one Mo, it has 6 O at 1.96 to 2.07 Å, where Ti had 6 O at 1.89 to 2.09 Å. At a charge of −1, with three unpaired electrons and 85% of the atoms' spin on one Mo, it has 6 O at 2.08 Å, where Ti had 6 O at 1.89 to 2.09 Å.", "These energies put the crystal 31 meV per atom above its competing phases of other formulas, so it is taken as level with them, which narrows the chemical potentials' range or fixes them.", "Where a closed shell's last filled and first empty orbitals lay close in energy and were at least partly localised, our DFT code relaxed it in r²SCAN both without spin and as a triplet, in the first supercell. For the charge of −2, where they lay 0.14 eV apart, the triplet puts an electron into the conduction band, and so isn't counted as a state of the defect; its total energy is 1.25 eV lower than the closed shell's. With the true, wider gap the defect might hold such a triplet, so the spin at −2 is unsure in r²SCAN. For the charge of −4, where they lay 0.12 eV apart, the triplet puts an electron into the conduction band, and so isn't counted as a state of the defect; its total energy is 0.53 eV lower than the closed shell's. With the true, wider gap the defect might hold such a triplet, so the spin at −4 is unsure in r²SCAN. The spins' order may differ in the larger supercell, where they weren't compared. No state with opposed spins and no net moment was sought.", "For the charge of −2 and −4 the higher spin is passed over only for how its spread carriers are counted. With the true, wider gap the defect might hold them otherwise than in r²SCAN, and that spin might then be the lower. So the energy at a charge of −2 or −4 turns on that, and isn't settled. That leaves the list of stable charges unsettled.", "At a charge of +1 the defect can capture a hole from the valence-band top, which frees 2.36 eV. The atoms then move, by 4.8 amu^½ Å in mass-weighted distance, and give 0.90 eV to phonons, so the emission peaks at 1.46 eV. Of that relaxation, 0.33 eV is the correction for the cell's size, mostly for the ions' polarisation beyond it. The motion and its forces are only those within the cell. By the forces that set off that motion, the phonons' mean energy is 78 meV. That makes the band 0.62 eV wide at half its height in the cold, and 0.65 eV at 300 K. The classical barrier to capture and the Huang–Rhys factor are too sensitive to the small forces that were left on the initial structure to be given. Any error in HSE06's gap passes into these energies. Stiff modes rule the phonons' mean energy, and far softer ones the atoms' motion, so a Huang–Rhys factor made from that energy couldn't be trusted. This isn't the light of a transition within Mo's own d or f shells, which wasn't calculated. In our tests in GaN, this method's emission peaks were 0.15 to 0.9 eV too low.", "This method gives each carrier all of its band edge's move from r²SCAN to HSE06, or none of it, though a carrier may really take a part. Carriers in a wide orbital are given all of it, which raises the calculated state by 0.9 eV at a charge of −2 and 0.9 eV at −4, and may be too much. So the energy at a charge of −2 or −4 turns on that, and isn't settled.", "These numbers aren't settled, and are only for information. The charges that came out stable are +2, +1, 0 and −1. With the Fermi level at the valence-band top, the formation energy came out at 9.17 eV at a charge of −2 and 16.39 eV at −4.", "O₂ is taken as no richer than at 1000 K and 1 bar, and all else is at 0 K. With the Fermi level less than 2.02 eV above the valence-band top, or less than 0.13 eV below the conduction-band bottom, its energy is below zero, so it would form until it had pushed the Fermi level back.", "The charge 0 is stable by only 0.09 eV, which is within this method's error, so it may not be stable at all. Each charge's spin was chosen at a k-point that splits degenerate levels, and in PBEsol unless another came close there or a triplet was run as above, so a higher one may be the true one. Only the nearest neighbours are listed, so longer bonds may be left out. In such a compound of Pb and Ti, HSE06's gap may be too wide as well as too narrow, and the levels' depths err with it. The edges' error also passes into the formation energies of charged states, and of those with a shallow or localised carrier.", "The remaining notes are on the crystal's structure and ground state.", "Another structure of this formula, one from the Materials Project in space group P4mm, lies 10 meV per atom below the crystal."]}, "run_times": {"this_property": ["Our DFT code, r²SCAN single point (10 atoms, 4×4×4 k-mesh): 6 s on 4 vCPUs (AMD EPYC).", "Our DFT code, HSE06 single point with band energies (10 atoms, 50 k-points, bands at 3 k-points): 34 s on 16 vCPUs (AMD EPYC).", "Our DFT code, r²SCAN single point with band energies (10 atoms, 5×5×5 k-mesh, bands at 4 k-points): 7 s on 4 vCPUs (AMD EPYC).", "Our DFT code, r²SCAN DFPT Γ-point phonons, permittivity and Born charges with their ground state (10 atoms, 4×4×4 k-mesh, further k-points of its own for the field's response): 17 s on 16 vCPUs (AMD EPYC).", "Our DFT code, r²SCAN DFPT Γ-point phonons with their ground state (10 atoms, 320 k-points): 36 s on 16 vCPUs (AMD EPYC).", "pydefect, finite-size charge corrections, 48 runs: 2 to 4 s each on 4 vCPUs, summing to 2.0 min.", "Our DFT code, r²SCAN relaxation of a supercell's atoms, to compare its spins, 4 runs (60 atoms, 1 k-point): from 2.5 min (5 steps) to 16 min (spin-polarised, 15 steps) on 4 vCPUs (Intel Xeon), summing to 33 min.", "Its runs, timed or not, include those on the perfect crystal, and any on an element, but not those behind its hull of competing phases."]}}